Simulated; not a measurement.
{"formula": "PbTc2O3F6", "space_group": "P-3m1", "property": "a calculation that gave no result", "of": {"calculation": "magnetocrystalline anisotropy", "settings": {"functional": "r2SCAN", "self-consistent": false}}, "method": {"name": "magnetocrystalline anisotropy, for the crystal as relaxed in r²SCAN", "program": "dft"}, "notes": ["The remaining notes are on the crystal's structure and ground state.", "Without a U, r²SCAN can turn an insulating oxide or halide with moments into a metal.", "r²SCAN can give a metal moments that are too large, or that the real one lacks, and can choose the wrong order."], "caution": "The crystal's structure or ground state is in some doubt; see the notes after the results.", "structure": {"cell": {"a": 5.551, "c": 7.705}, "sites": [["Pb", "1a", 0, 0, 0], ["Tc", "2d", "1/3", "2/3", 0.3858], ["O", "3f", 0.5, 0, 0.5], ["F", "6i", 0.1789, 0.8211, 0.2198]], "relaxed_in": "r²SCAN", "starting_structure": "a calculated one from the Alexandria database"}, "ground_state": {"method": "r²SCAN", "program": "dft", "energy_above_hull_meV_per_atom": 4, "magnetic_order": "ferromagnetic", "kind_of_order_is_decided_in_this_method": false}, "notes_on_the_results": {"notes": ["The anisotropy is not settled, since the spins' response to spin–orbit coupling could not be solved.", "The remaining notes are on the crystal's structure and ground state.", "The magnetic order is undecided, since the lowest states are too close to rank with confidence."]}, "run_times": {"this_calculation": ["r²SCAN single point with force-theorem magnetic anisotropy, stopped by an error (12 atoms, 240 k-points, spin-polarised): 42 s on 16 vCPUs (Intel Xeon)."]}}